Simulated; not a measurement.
{"formula": "HfNi11P", "space_group": "C2/m", "property": "electric field gradients and quadrupole couplings", "method": {"name": "r²SCAN", "program": "our DFT code", "known_error": "In our tests on 74 crystals, none a known magnet or with a U, 83 quadrupole couplings lay typically 10% from the measured ones, but small ones can be far off, and in four salts with nearly degenerate d orbitals Fe's Mössbauer splittings were mostly 1.6 to 3 times too large."}, "notes": ["The gradients are for atoms at rest. Vzz is the tensor's principal value of largest size. A coupling is the size of eQVzz/h, for the isotope's tabulated quadrupole moment Q (Stone, IAEA, INDC(NDS)-0833, 2021). A site's number counts its element's sites in the structure's order.", "Spin–orbit coupling is left out, which can move the gradients at and beside Hf. In our tests it moved some heavy elements' by next to nothing, and Bi's in Bi₂Se₃ by over half.", "The gradient at Ni1, Ni2, Ni3 and Ni4 is less sure than the known error says. In our repeats of gradients over 0.3 × 10²¹ V/m² that passed our other checks, our DFT code's and VASP's sizes differed by over a quarter at 17 of 48 sites of Ni and 12 of 44 of Ir, against 4% of all others.", "The gradients are those of the magnetic state, whose order, uneven filling of the orbitals or slight distortion can give a site a gradient or an asymmetry that the structure's symmetry forbids. Where it makes a site's atoms differ, the largest is given. An NQR line leaves out the hyperfine field of that order, which would split it.", "The remaining notes are on the crystal's structure and ground state.", "r²SCAN can give a metal moments that are too large, or that the real one lacks, and can choose the wrong order."], "caution": "Some of these results are doubtful; see the notes after them.", "values": {"sites": {"Hf": {"Vzz_1e21_V_per_m2": 9.7, "asymmetry": 0.35, "Vzz_axis": "towards a neighbouring P", "isotope": "177Hf", "quadrupole_coupling_size_MHz": 790, "highest_NQR_line_MHz": 167}, "Ni1": {"Vzz_1e21_V_per_m2": 2.93, "asymmetry": 0.13, "isotope": "61Ni", "quadrupole_coupling_size_MHz": 11.5, "highest_NQR_line_MHz": 5.76}, "Ni2": {"Vzz_1e21_V_per_m2": -1.35, "asymmetry": 0.96, "isotope": "61Ni", "quadrupole_coupling_size_MHz": 5.27, "highest_NQR_line_MHz": 3.01}, "Ni3": {"Vzz_1e21_V_per_m2": 1.11, "asymmetry": 0.82, "isotope": "61Ni", "quadrupole_coupling_size_MHz": 4.35, "highest_NQR_line_MHz": 2.41}, "Ni4": {"Vzz_1e21_V_per_m2": -1.53, "asymmetry": 0.71, "isotope": "61Ni", "quadrupole_coupling_size_MHz": 5.98, "highest_NQR_line_MHz": 3.23}, "P": {"Vzz_1e21_V_per_m2": -4.48, "asymmetry": 0.42}}}, "structure": {"cell": {"a": 4.565, "b": 11.379, "c": 5.971, "beta": 109.1}, "sites": [["Hf", "2a", 0, 0, 0], ["Ni", "2c", 0, 0, 0.5], ["Ni", "4e", 0.25, 0.25, 0], ["Ni", "8j", 0.0899, 0.3929, 0.2216], ["Ni", "8j", 0.1528, 0.1773, 0.3495], ["P", "2d", 0, 0.5, 0.5]], "relaxed_in": "r²SCAN", "starting_structure": "a calculated one from the Alexandria database"}, "ground_state": {"method": "r²SCAN", "program": "our DFT code", "energy_above_hull_meV_per_atom": 67, "magnetic_order": "ferromagnetic"}, "notes_on_the_results": {"notes": ["At Ni1, Ni2, Ni3, Ni4 and P, a coarser mesh of k-points may change the gradient by up to a quarter, or by 0.04 × 10²¹ V/m² where it is small.", "Where the asymmetry is near 1, Vzz's sign and axis say little."]}, "run_times": {"this_property": ["Our DFT code, r²SCAN single point with electric field gradients, 2 runs (13 atoms, spin-polarised): 1.9 min (648 k-points) and 3.2 min (1,323 k-points) on 16 vCPUs (AMD EPYC)."]}}